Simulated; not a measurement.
{"formula": "KY2NbO6", "space_group": "C2/m", "property": "spin–orbit splittings at the band edges", "method": {"name": "r²SCAN with spin–orbit coupling", "program": "dft", "known_error": "In our tests on 11 semiconductors with no atom heavier than tellurium, r²SCAN's split-off energies were typically 5% under the measured ones (in Carrier and Wei, arXiv:cond-mat/0403409), while its gaps are usually too narrow, and its spin splittings have had only one test against measurement (Sakano et al., arXiv:1205.3005)."}, "notes": ["The bands, and so the gap, were made self-consistent with spin–orbit coupling, with no atom moved.", "The crystal has an inversion, which with time reversal keeps every level twofold, so no band's spins are split.", "Coordinates of k are in the reciprocal axes of the conventional cell.", "The remaining notes are on the crystal's structure and ground state.", "In a wide-gap oxide of Ti, V, Nb, Ta, Mo or W, the gap in r²SCAN is typically 0 to 15% below the measured edge of absorption, by our tests."], "values": {"r²SCAN_gap_without_the_coupling_eV": 4.23, "r²SCAN_gap_with_the_coupling_eV": 4.23, "valence_top_at": "Γ", "conduction_bottom_at": "near k = (0.33, 0, −0.5)", "valence_spin_splitting_meV": 0, "valence_spin_splitting_coefficient_α_eV_Å": 0, "conduction_spin_splitting_meV": 0, "conduction_spin_splitting_coefficient_α_eV_Å": 0}, "structure": {"cell": {"a": 12.255, "b": 5.558, "c": 8.496, "beta": 105.64}, "sites": [["K", "4i", 0.1156, 0, 0.4766], ["Y", "4i", 0.1273, 0, 0.9319], ["Y", "4i", 0.4135, 0, 0.8012], ["Nb", "4i", 0.3404, 0, 0.2972], ["O", "4g", 0, 0.2494, 0], ["O", "4i", 0.3296, 0, 0.5092], ["O", "8j", 0.0475, 0.2633, 0.7129], ["O", "8j", 0.2318, 0.2385, 0.1647]], "relaxed_in": "r²SCAN", "starting_structure": "a guess, made by putting other elements into another crystal's structure, and relaxing or resizing it with learned potentials"}, "ground_state": {"method": "r²SCAN", "program": "dft", "energy_above_hull_meV_per_atom": 13, "magnetic_order": "none"}, "notes_on_the_results": {"notes": ["Without the coupling, the conduction edge at the zone-boundary point k = (0, 0, 0.5) has three levels within 276 meV. With it, the second pair of levels there lies 79 meV higher than the first, and the third 275 meV higher. The closest fit to one threefold level has a split-off energy of under 1 meV. That doesn't count as a value, since unrelated levels can fit so small an energy by chance.", "Without the coupling, the valence edge isn't a threefold level that lies clear of the other bands, so it gets no split-off energy."]}, "run_times": {"this_property": ["r²SCAN+SOC single point with band energies (20 atoms, 36 k-points, with a search for the band edges over many further k-points): 11 s on 16 vCPUs (AMD EPYC)."]}}